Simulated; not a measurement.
{"material": "amorphous Sr₀.₈Mg₀.₂O₁ on 4H-SiC", "family": "amorphous insulators on GaN and silicon carbide", "design": {"channel": "4H-SiC", "host": "Sr", "guest": "Mg", "share": 0.2, "nitrogen": 0}, "what": "one periodic stack of amorphous Sr₀.₈Mg₀.₂O₁ and 4H-SiC(0001), with two interfaces", "formula": "Mg10Sr40C120H24O62Si120", "method": "Quenched from the melt with the learned potential PET-MAD, and partly relaxed in r²SCAN with the channel's inner planes held. The barriers use this stack's line-up, HSE06 edges for the channel, and dielectric-dependent PBE0 edges for the vibrating glass. The channel is two mirrored halves, whose backs are capped with hydrogen and face each other across a gap.", "check_against_measurements": {"summary": "Barriers for holes were compared with 18 photoemission values from three groups, mostly of simple oxides on GaN. A change of insulator within one group's values was 0.63 eV off, against 1.03 eV for predicting no change, but among the metal oxides alone it was hardly better than predicting no change. Barriers for electrons failed the same check (1.6 eV off, no better than no change), and oxynitrides, the interface's own dipole and the other properties are unchecked.", "properties": {"barrier for holes": {"bar": "missed, with an error in a change of 0.63 eV, where 0.5 was allowed and predicting no change gives 1.03", "least_change_taken_as_resolved": "0.65 eV"}}, "failed": {"barrier for electrons": "an error in a change of 1.63 eV, against a bar of 0.50 and 1.60 for predicting no change"}}, "known_limit": "Against 12 measured cases on GaN and SiC, ten of this method's conduction edges were within about 0.8 eV, as often high as low. MgO's was about 3 eV too low, and that of an oxide of Al and Ti 1.5 eV too high. So a change in the barrier for electrons between insulators was no better than predicting none.", "caveats": ["By our own rule, a cell is partly crystallised if its cations' strongest Bragg peak is over half a perfect crystal's. Glassy ones have 0.15 to 0.4 of it, and some lie between.", "The hybrid's gaps of these glasses can miss those of real films by about 2 eV either way. Silica's is 9.9 eV against a measured 8.9 (Afanas'ev and Stesmans, 2000), and MgO's barriers on GaN are 2.3 eV for holes and 0.1 for electrons, against a measured 1.2 and 2.8 (Supardan and colleagues, 2019)."], "quench_ps": 13.8, "partly_crystallised": false, "strongest_bragg_peak_of_the_cations": 0.308, "barriers_ev": {"electrons": -1.127, "holes": 2.569}, "r2scan_gap_at_one_k_point_ev": 0.561, "largest_force_left_ev_angstrom": 0.392, "structure_from_learned_potential": {"lattice_angstrom": [[9.228, 5.328, 0.0], [-9.228, 5.328, 0.0], [0.0, 0.0, 50.866]], "sites_fractional": [["Si", 0.0008, 0.5009, 0.5392], ["Si", 0.1626, 0.8331, 0.5394], ["Si", 0.9988, 0.9988, 0.5261], ["Si", 0.1688, 0.3326, 0.5394], ["Si", 0.3362, 0.6699, 0.541], ["Si", 0.3336, 0.1616, 0.5403], ["Si", 0.4995, 0.5019, 0.5401], ["Si", 0.668, 0.84, 0.5398], ["Si", 0.4981, 0.9988, 0.5403], ["Si", 0.6685, 0.3358, 0.542], ["Si", 0.8295, 0.6771, 0.5397], ["Si", 0.8443, 0.1713, 0.5407], ["C", 0.168, 0.6686, 0.5272], ["C", 0.3321, 0.9983, 0.5265], ["C", 0.1688, 0.1661, 0.5258], ["C", 0.3329, 0.5007, 0.5271], ["C", 0.5002, 0.835, 0.5268], ["C", 0.4997, 0.3321, 0.528], ["C", 0.6634, 0.6702, 0.5264], ["C", 0.8339, 0.0029, 0.5253], ["C", 0.6711, 0.1686, 0.5287], ["C", 0.8324, 0.5051, 0.5281], ["C", 0.9986, 0.8317, 0.5245], ["C", 0.0037, 0.3353, 0.5263], ["Si", 0.1678, 0.6671, 0.49], ["Si", 0.3339, 0.9997, 0.4897], ["Si", 0.1692, 0.1686, 0.4882], ["Si", 0.3332, 0.501, 0.49], ["Si", 0.4992, 0.8328, 0.4899], ["Si", 0.5006, 0.3329, 0.4904], ["Si", 0.6651, 0.6665, 0.4897], ["Si", 0.8312, 0.0005, 0.4881], ["Si", 0.6677, 0.1677, 0.4907], ["Si", 0.8321, 0.5003, 0.4904], ["Si", 0.9997, 0.8309, 0.4878], ["Si", 0.0005, 0.3342, 0.4896], ["C", 0.1667, 0.5, 0.477], ["C", 0.3333, 0.8333, 0.477], ["C", 0.1667, 1.0, 0.477], ["C", 0.3333, 0.3333, 0.477], ["C", 0.5, 0.6667, 0.477], ["C", 0.5, 0.1667, 0.477], ["C", 0.6667, 0.5, 0.477], ["C", 0.8333, 0.8333, 0.477], ["C", 0.6667, 1.0, 0.477], ["C", 0.8333, 0.3333, 0.477], ["C", 0.0, 0.6667, 0.477], ["C", 0.0, 0.1667, 0.477], ["Si", 0.1667, 0.5, 0.4398], ["Si", 0.3333, 0.8333, 0.4398], ["Si", 0.1667, 1.0, 0.4398], ["Si", 0.3333, 0.3333, 0.4398], ["Si", 0.5, 0.6667, 0.4398], ["Si", 0.5, 0.1667, 0.4398], ["Si", 0.6667, 0.5, 0.4398], ["Si", 0.8333, 0.8333, 0.4398], ["Si", 0.6667, 1.0, 0.4398], ["Si", 0.8333, 0.3333, 0.4398], ["Si", 0.0, 0.6667, 0.4398], ["Si", 0.0, 0.1667, 0.4398], ["C", 0.1667, 0.6667, 0.4274], ["C", 0.3333, 0.0, 0.4274], ["C", 0.1667, 0.1667, 0.4274], ["C", 0.3333, 0.5, 0.4274], ["C", 0.5, 0.8333, 0.4274], ["C", 0.5, 0.3333, 0.4274], ["C", 0.6667, 0.6667, 0.4274], ["C", 0.8333, 0.0, 0.4274], ["C", 0.6667, 0.1667, 0.4274], ["C", 0.8333, 0.5, 0.4274], ["C", 0.0, 0.8333, 0.4274], ["C", 0.0, 0.3333, 0.4274], ["Si", 0.1667, 0.6667, 0.3902], ["Si", 0.3333, 0.0, 0.3902], ["Si", 0.1667, 0.1667, 0.3902], ["Si", 0.3333, 0.5, 0.3902], ["Si", 0.5, 0.8333, 0.3902], ["Si", 0.5, 0.3333, 0.3902], ["Si", 0.6667, 0.6667, 0.3902], ["Si", 0.8333, 0.0, 0.3902], ["Si", 0.6667, 0.1667, 0.3902], ["Si", 0.8333, 0.5, 0.3902], ["Si", 0.0, 0.8333, 0.3902], ["Si", 0.0, 0.3333, 0.3902], ["C", 1.0, 0.5, 0.378], ["C", 0.1667, 0.8333, 0.378], ["C", 0.0, 0.0, 0.378], ["C", 0.1667, 0.3333, 0.378], ["C", 0.3333, 0.6667, 0.378], ["C", 0.3333, 0.1667, 0.378], ["C", 0.5, 0.5, 0.378], ["C", 0.6667, 0.8333, 0.378], ["C", 0.5, 1.0, 0.378], ["C", 0.6667, 0.3333, 0.378], ["C", 0.8333, 0.6667, 0.378], ["C", 0.8333, 0.1667, 0.378], ["Si", 1.0, 0.5, 0.3408], ["Si", 0.1667, 0.8333, 0.3408], ["Si", 0.0, 0.0, 0.3408], ["Si", 0.1667, 0.3333, 0.3408], ["Si", 0.3333, 0.6667, 0.3408], ["Si", 0.3333, 0.1667, 0.3408], ["Si", 0.5, 0.5, 0.3408], ["Si", 0.6667, 0.8333, 0.3408], ["Si", 0.5, 1.0, 0.3408], ["Si", 0.6667, 0.3333, 0.3408], ["Si", 0.8333, 0.6667, 0.3408], ["Si", 0.8333, 0.1667, 0.3408], ["C", 0.1667, 0.6667, 0.3284], ["C", 0.3333, 0.0, 0.3284], ["C", 0.1667, 0.1667, 0.3284], ["C", 0.3333, 0.5, 0.3284], ["C", 0.5, 0.8333, 0.3284], ["C", 0.5, 0.3333, 0.3284], ["C", 0.6667, 0.6667, 0.3284], ["C", 0.8333, 0.0, 0.3284], ["C", 0.6667, 0.1667, 0.3284], ["C", 0.8333, 0.5, 0.3284], ["C", 0.0, 0.8333, 0.3284], ["C", 0.0, 0.3333, 0.3284], ["H", 0.1667, 0.6667, 0.3073], ["H", 0.3333, 0.0, 0.3073], ["H", 0.1667, 0.1667, 0.3073], ["H", 0.3333, 0.5, 0.3073], ["H", 0.5, 0.8333, 0.3073], ["H", 0.5, 0.3333, 0.3073], ["H", 0.6667, 0.6667, 0.3073], ["H", 0.8333, 0.0, 0.3073], ["H", 0.6667, 0.1667, 0.3073], ["H", 0.8333, 0.5, 0.3073], ["H", 0.0, 0.8333, 0.3073], ["H", 0.0, 0.3333, 0.3073], ["Si", 0.9977, 0.4987, 0.0093], ["Si", 0.1653, 0.8386, 0.9994], ["Si", 0.0028, 0.0073, 0.9985], ["Si", 0.1636, 0.3325, 0.9986], ["Si", 0.3285, 0.6621, 0.9996], ["Si", 0.3345, 0.1724, 0.9978], ["Si", 0.4971, 0.5022, 0.9987], ["Si", 0.6742, 0.833, 0.0002], ["Si", 0.4979, 0.0044, 0.9983], ["Si", 0.6659, 0.3368, 0.9979], ["Si", 0.8361, 0.6722, 0.9989], ["Si", 0.8277, 0.1648, 0.0007], ["C", 0.1651, 0.6689, 0.0128], ["C", 0.3326, 0.0027, 0.0118], ["C", 0.1677, 0.1701, 0.0119], ["C", 0.3294, 0.4985, 0.0124], ["C", 0.4999, 0.8337, 0.0105], ["C", 0.5011, 0.3367, 0.0115], ["C", 0.6671, 0.6645, 0.0127], ["C", 0.8352, 0.0027, 0.013], ["C", 0.6635, 0.1693, 0.0121], ["C", 0.832, 0.5024, 0.0123], ["C", 0.9999, 0.8381, 0.012], ["C", 0.998, 0.3316, 0.0133], ["Si", 0.1677, 0.6683, 0.0503], ["Si", 0.3334, 0.0012, 0.0488], ["Si", 0.1674, 0.1673, 0.0488], ["Si", 0.3332, 0.4993, 0.0491], ["Si", 0.5004, 0.8336, 0.0485], ["Si", 0.4998, 0.3334, 0.0486], ["Si", 0.6667, 0.6662, 0.0492], ["Si", 0.8337, 1.0, 0.0494], ["Si", 0.6648, 0.1665, 0.049], ["Si", 0.8315, 0.5003, 0.0501], ["Si", 0.9999, 0.8352, 0.049], ["Si", 0.0001, 0.3319, 0.0505], ["C", 0.1667, 0.5, 0.0618], ["C", 0.3333, 0.8333, 0.0618], ["C", 0.1667, 1.0, 0.0618], ["C", 0.3333, 0.3333, 0.0618], ["C", 0.5, 0.6667, 0.0618], ["C", 0.5, 0.1667, 0.0618], ["C", 0.6667, 0.5, 0.0618], ["C", 0.8333, 0.8333, 0.0618], ["C", 0.6667, 1.0, 0.0618], ["C", 0.8333, 0.3333, 0.0618], ["C", 0.0, 0.6667, 0.0618], ["C", 0.0, 0.1667, 0.0618], ["Si", 0.1667, 0.5, 0.099], ["Si", 0.3333, 0.8333, 0.099], ["Si", 0.1667, 1.0, 0.099], ["Si", 0.3333, 0.3333, 0.099], ["Si", 0.5, 0.6667, 0.099], ["Si", 0.5, 0.1667, 0.099], ["Si", 0.6667, 0.5, 0.099], ["Si", 0.8333, 0.8333, 0.099], ["Si", 0.6667, 1.0, 0.099], ["Si", 0.8333, 0.3333, 0.099], ["Si", 0.0, 0.6667, 0.099], ["Si", 0.0, 0.1667, 0.099], ["C", 0.1667, 0.6667, 0.1114], ["C", 0.3333, 0.0, 0.1114], ["C", 0.1667, 0.1667, 0.1114], ["C", 0.3333, 0.5, 0.1114], ["C", 0.5, 0.8333, 0.1114], ["C", 0.5, 0.3333, 0.1114], ["C", 0.6667, 0.6667, 0.1114], ["C", 0.8333, 0.0, 0.1114], ["C", 0.6667, 0.1667, 0.1114], ["C", 0.8333, 0.5, 0.1114], ["C", 0.0, 0.8333, 0.1114], ["C", 0.0, 0.3333, 0.1114], ["Si", 0.1667, 0.6667, 0.1485], ["Si", 0.3333, 0.0, 0.1485], ["Si", 0.1667, 0.1667, 0.1485], ["Si", 0.3333, 0.5, 0.1485], ["Si", 0.5, 0.8333, 0.1485], ["Si", 0.5, 0.3333, 0.1485], ["Si", 0.6667, 0.6667, 0.1485], ["Si", 0.8333, 0.0, 0.1485], ["Si", 0.6667, 0.1667, 0.1485], ["Si", 0.8333, 0.5, 0.1485], ["Si", 0.0, 0.8333, 0.1485], ["Si", 0.0, 0.3333, 0.1485], ["C", 1.0, 0.5, 0.1608], ["C", 0.1667, 0.8333, 0.1608], ["C", 0.0, 0.0, 0.1608], ["C", 0.1667, 0.3333, 0.1608], ["C", 0.3333, 0.6667, 0.1608], ["C", 0.3333, 0.1667, 0.1608], ["C", 0.5, 0.5, 0.1608], ["C", 0.6667, 0.8333, 0.1608], ["C", 0.5, 1.0, 0.1608], ["C", 0.6667, 0.3333, 0.1608], ["C", 0.8333, 0.6667, 0.1608], ["C", 0.8333, 0.1667, 0.1608], ["Si", 1.0, 0.5, 0.198], ["Si", 0.1667, 0.8333, 0.198], ["Si", 0.0, 0.0, 0.198], ["Si", 0.1667, 0.3333, 0.198], ["Si", 0.3333, 0.6667, 0.198], ["Si", 0.3333, 0.1667, 0.198], ["Si", 0.5, 0.5, 0.198], ["Si", 0.6667, 0.8333, 0.198], ["Si", 0.5, 1.0, 0.198], ["Si", 0.6667, 0.3333, 0.198], ["Si", 0.8333, 0.6667, 0.198], ["Si", 0.8333, 0.1667, 0.198], ["C", 0.1667, 0.6667, 0.2104], ["C", 0.3333, 0.0, 0.2104], ["C", 0.1667, 0.1667, 0.2104], ["C", 0.3333, 0.5, 0.2104], ["C", 0.5, 0.8333, 0.2104], ["C", 0.5, 0.3333, 0.2104], ["C", 0.6667, 0.6667, 0.2104], ["C", 0.8333, 0.0, 0.2104], ["C", 0.6667, 0.1667, 0.2104], ["C", 0.8333, 0.5, 0.2104], ["C", 0.0, 0.8333, 0.2104], ["C", 0.0, 0.3333, 0.2104], ["H", 0.1667, 0.6667, 0.2314], ["H", 0.3333, 0.0, 0.2314], ["H", 0.1667, 0.1667, 0.2314], ["H", 0.3333, 0.5, 0.2314], ["H", 0.5, 0.8333, 0.2314], ["H", 0.5, 0.3333, 0.2314], ["H", 0.6667, 0.6667, 0.2314], ["H", 0.8333, 0.0, 0.2314], ["H", 0.6667, 0.1667, 0.2314], ["H", 0.8333, 0.5, 0.2314], ["H", 0.0, 0.8333, 0.2314], ["H", 0.0, 0.3333, 0.2314], ["O", 0.1708, 0.307, 0.5708], ["O", 0.6942, 0.5709, 0.6316], ["O", 0.4277, 0.0688, 0.7693], ["O", 0.343, 0.6711, 0.573], ["O", 0.7104, 0.2587, 0.8469], ["O", 0.2552, 0.4596, 0.7493], ["Sr", 0.4679, 0.3309, 0.6022], ["Sr", 0.5072, 0.6306, 0.7681], ["O", 0.7588, 0.783, 0.7441], ["O", 0.9494, 0.0032, 0.8203], ["O", 0.3745, 0.7408, 0.7961], ["O", 0.8477, 0.6745, 0.9672], ["Sr", 0.3015, 0.4799, 0.935], ["O", 0.8479, 0.9519, 0.6656], ["O", 0.3027, 0.6479, 0.9682], ["O", 0.27, 0.4509, 0.6394], ["O", 0.5223, 0.0735, 0.898], ["Sr", 0.0597, 0.5964, 0.9482], ["O", 0.8062, 0.9976, 0.9218], ["Sr", 0.3212, 0.2933, 0.7254], ["Sr", 0.2755, 0.6762, 0.6503], ["Sr", 0.8175, 0.1338, 0.8808], ["O", 0.5016, 0.5066, 0.5717], ["Mg", 0.4747, 0.9065, 0.7726], ["Sr", 0.8802, 0.5744, 0.5967], ["Sr", 0.1625, 0.9745, 0.7608], ["O", 0.4987, 0.0136, 0.9661], ["Sr", 0.463, 0.0351, 0.7214], ["O", 0.6869, 0.8745, 0.5706], ["O", 0.2311, 0.6775, 0.9147], ["Mg", 0.7176, 0.8142, 0.9011], ["O", 0.337, 0.1771, 0.9664], ["O", 0.8605, 0.6834, 0.687], ["Sr", 0.678, 0.0302, 0.6707], ["O", 0.0765, 0.7727, 0.7876], ["O", 0.5188, 0.2687, 0.6987], ["O", 0.6673, 0.7135, 0.8102], ["O", 0.9404, 0.37, 0.7922], ["O", 0.8711, 0.1669, 0.572], ["Sr", 0.0693, 0.5132, 0.8812], ["Sr", 0.6886, 0.5248, 0.7203], ["Mg", 0.8863, 0.3157, 0.8281], ["O", 0.8623, 0.2714, 0.6621], ["O", 0.6847, 0.358, 0.9663], ["Sr", 0.2584, 0.8524, 0.8225], ["Sr", 0.9749, 0.3136, 0.7078], ["Mg", 0.7529, 0.9275, 0.8067], ["O", 0.9622, 0.3299, 0.9182], ["O", 0.1376, 0.3257, 0.9673], ["O", 0.6705, 0.3374, 0.5746], ["O", 0.8426, 0.7417, 0.9121], ["Sr", 0.0338, 0.1909, 0.6466], ["Sr", 0.432, 0.8094, 0.8856], ["O", 0.836, 0.7175, 0.5704], ["Sr", 0.1671, 0.478, 0.597], ["Sr", 0.0499, 0.0441, 0.5829], ["O", 0.8297, 0.1708, 0.9696], ["Sr", 0.3157, 0.1248, 0.6659], ["O", 0.1684, 0.2364, 0.6873], ["Sr", 0.2953, 0.9359, 0.6033], ["O", 0.3099, 0.3536, 0.8104], ["O", 0.357, 0.1044, 0.8414], ["O", 0.5223, 0.663, 0.9118], ["Sr", 0.7011, 0.3751, 0.6602], ["O", 0.6874, 0.9992, 0.7786], ["Mg", 0.7883, 0.9865, 0.7471], ["Sr", 0.8278, 0.7865, 0.8476], ["Sr", 0.5632, 0.7032, 0.6004], ["O", 0.9175, 0.4917, 0.7343], ["Sr", 0.6323, 0.6892, 0.6663], ["O", 0.3125, 0.1448, 0.572], ["O", 0.5147, 0.1729, 0.635], ["O", 0.6896, 0.8725, 0.8657], ["Sr", 0.9462, 0.8007, 0.6431], ["O", 0.0216, 0.306, 0.8525], ["Mg", 0.3373, 0.61, 0.7204], ["O", 0.1023, 0.7133, 0.6299], ["O", 0.4543, 0.5359, 0.7018], ["Sr", 0.1607, 0.1827, 0.8429], ["O", 0.61, 0.4404, 0.7662], ["O", 0.527, 0.818, 0.6436], ["Sr", 0.6578, 0.5324, 0.9362], ["O", 0.6968, 0.8274, 0.9691], ["Sr", 0.4821, 0.2725, 0.8032], ["Sr", 0.6784, 0.1347, 0.5981], ["Sr", 0.6977, 0.1956, 0.9364], ["O", 0.3951, 0.7889, 0.7394], ["O", 0.1358, 0.0466, 0.6274], ["Sr", 0.8226, 0.6674, 0.7794], ["O", 0.1318, 0.8343, 0.5703], ["Sr", 0.0679, 0.684, 0.7041], ["O", 0.0037, 0.0173, 0.9665], ["O", 0.2618, 0.6857, 0.8528], ["Sr", 0.0934, 0.2682, 0.782], ["O", 0.1951, 0.5537, 0.6922], ["O", 0.2002, 0.9554, 0.7125], ["Sr", 0.9588, 0.9435, 0.7058], ["O", 0.4865, 0.5097, 0.9673], ["O", 0.0182, 0.0962, 0.7467], ["O", 0.1622, 0.8282, 0.9679], ["O", 0.7362, 0.1012, 0.7221], ["Mg", 0.5242, 0.1543, 0.8635], ["Sr", 0.4011, 0.603, 0.8294], ["Sr", 0.7434, 0.2741, 0.7609], ["O", 0.4855, 0.9956, 0.5719], ["Mg", 0.2858, 0.4397, 0.677], ["O", 0.9997, 0.4917, 0.5708], ["Sr", 0.3022, 0.0029, 0.9372], ["Mg", 0.9659, 0.1694, 0.9452], ["Sr", 0.1324, 0.5944, 0.7698], ["Sr", 0.5159, 0.8222, 0.9453], ["Mg", 0.8639, 0.8538, 0.9462]]}, "structure_after_r2scan": {"lattice_angstrom": [[9.228, 5.328, 0.0], [-9.228, 5.328, 0.0], [0.0, 0.0, 50.866]], "sites_fractional": [["Si", 0.0048, 0.5001, 0.5395], ["Si", 0.1621, 0.8313, 0.5392], ["Si", 0.9974, 0.9982, 0.5267], ["Si", 0.1663, 0.328, 0.5387], ["Si", 0.3372, 0.6693, 0.5409], ["Si", 0.3331, 0.1596, 0.5394], ["Si", 0.4969, 0.4971, 0.5401], ["Si", 0.667, 0.8401, 0.5395], ["Si", 0.4965, 0.997, 0.5392], ["Si", 0.6661, 0.3303, 0.5414], ["Si", 0.8277, 0.6746, 0.54], ["Si", 0.8428, 0.1712, 0.5402], ["C", 0.1688, 0.6681, 0.5272], ["C", 0.3307, 0.9962, 0.5261], ["C", 0.1683, 0.1639, 0.5253], ["C", 0.3319, 0.4986, 0.5273], ["C", 0.4998, 0.8337, 0.5265], ["C", 0.4994, 0.3305, 0.5277], ["C", 0.6618, 0.6681, 0.527], ["C", 0.8329, 0.0022, 0.5253], ["C", 0.6693, 0.1661, 0.528], ["C", 0.8333, 0.5031, 0.529], ["C", 0.9968, 0.8308, 0.525], ["C", 0.0031, 0.3343, 0.5261], ["Si", 0.1682, 0.6672, 0.49], ["Si", 0.3335, 0.9991, 0.4895], ["Si", 0.1688, 0.1678, 0.488], ["Si", 0.3329, 0.5006, 0.4901], ["Si", 0.4991, 0.8324, 0.4898], ["Si", 0.5005, 0.3325, 0.4902], ["Si", 0.6646, 0.6661, 0.4899], ["Si", 0.8312, 0.0003, 0.488], ["Si", 0.6675, 0.1673, 0.4903], ["Si", 0.8324, 0.5001, 0.4906], ["Si", 0.9993, 0.8309, 0.4879], ["Si", 0.0005, 0.3342, 0.4895], ["C", 0.1667, 0.5, 0.477], ["C", 0.3333, 0.8333, 0.477], ["C", 0.1667, 1.0, 0.477], ["C", 0.3333, 0.3333, 0.477], ["C", 0.5, 0.6667, 0.477], ["C", 0.5, 0.1667, 0.477], ["C", 0.6667, 0.5, 0.477], ["C", 0.8333, 0.8333, 0.477], ["C", 0.6667, 1.0, 0.477], ["C", 0.8333, 0.3333, 0.477], ["C", 0.0, 0.6667, 0.477], ["C", 0.0, 0.1667, 0.477], ["Si", 0.1667, 0.5, 0.4398], ["Si", 0.3333, 0.8333, 0.4398], ["Si", 0.1667, 1.0, 0.4398], ["Si", 0.3333, 0.3333, 0.4398], ["Si", 0.5, 0.6667, 0.4398], ["Si", 0.5, 0.1667, 0.4398], ["Si", 0.6667, 0.5, 0.4398], ["Si", 0.8333, 0.8333, 0.4398], ["Si", 0.6667, 1.0, 0.4398], ["Si", 0.8333, 0.3333, 0.4398], ["Si", 0.0, 0.6667, 0.4398], ["Si", 0.0, 0.1667, 0.4398], ["C", 0.1667, 0.6667, 0.4274], ["C", 0.3333, 0.0, 0.4274], ["C", 0.1667, 0.1667, 0.4274], ["C", 0.3333, 0.5, 0.4274], ["C", 0.5, 0.8333, 0.4274], ["C", 0.5, 0.3333, 0.4274], ["C", 0.6667, 0.6667, 0.4274], ["C", 0.8333, 0.0, 0.4274], ["C", 0.6667, 0.1667, 0.4274], ["C", 0.8333, 0.5, 0.4274], ["C", 0.0, 0.8333, 0.4274], ["C", 0.0, 0.3333, 0.4274], ["Si", 0.1667, 0.6667, 0.3902], ["Si", 0.3333, 0.0, 0.3902], ["Si", 0.1667, 0.1667, 0.3902], ["Si", 0.3333, 0.5, 0.3902], ["Si", 0.5, 0.8333, 0.3902], ["Si", 0.5, 0.3333, 0.3902], ["Si", 0.6667, 0.6667, 0.3902], ["Si", 0.8333, 0.0, 0.3902], ["Si", 0.6667, 0.1667, 0.3902], ["Si", 0.8333, 0.5, 0.3902], ["Si", 0.0, 0.8333, 0.3902], ["Si", 0.0, 0.3333, 0.3902], ["C", 1.0, 0.5, 0.378], ["C", 0.1667, 0.8333, 0.378], ["C", 0.0, 0.0, 0.378], ["C", 0.1667, 0.3333, 0.378], ["C", 0.3333, 0.6667, 0.378], ["C", 0.3333, 0.1667, 0.378], ["C", 0.5, 0.5, 0.378], ["C", 0.6667, 0.8333, 0.378], ["C", 0.5, 1.0, 0.378], ["C", 0.6667, 0.3333, 0.378], ["C", 0.8333, 0.6667, 0.378], ["C", 0.8333, 0.1667, 0.378], ["Si", 1.0, 0.5, 0.3408], ["Si", 0.1667, 0.8333, 0.3408], ["Si", 0.0, 0.0, 0.3408], ["Si", 0.1667, 0.3333, 0.3408], ["Si", 0.3333, 0.6667, 0.3408], ["Si", 0.3333, 0.1667, 0.3408], ["Si", 0.5, 0.5, 0.3408], ["Si", 0.6667, 0.8333, 0.3408], ["Si", 0.5, 1.0, 0.3408], ["Si", 0.6667, 0.3333, 0.3408], ["Si", 0.8333, 0.6667, 0.3408], ["Si", 0.8333, 0.1667, 0.3408], ["C", 0.1667, 0.6667, 0.3284], ["C", 0.3333, 0.0, 0.3284], ["C", 0.1667, 0.1667, 0.3284], ["C", 0.3333, 0.5, 0.3284], ["C", 0.5, 0.8333, 0.3284], ["C", 0.5, 0.3333, 0.3284], ["C", 0.6667, 0.6667, 0.3284], ["C", 0.8333, 0.0, 0.3284], ["C", 0.6667, 0.1667, 0.3284], ["C", 0.8333, 0.5, 0.3284], ["C", 0.0, 0.8333, 0.3284], ["C", 0.0, 0.3333, 0.3284], ["H", 0.1667, 0.6667, 0.3073], ["H", 0.3333, 0.0, 0.3073], ["H", 0.1667, 0.1667, 0.3073], ["H", 0.3333, 0.5, 0.3073], ["H", 0.5, 0.8333, 0.3073], ["H", 0.5, 0.3333, 0.3073], ["H", 0.6667, 0.6667, 0.3073], ["H", 0.8333, 0.0, 0.3073], ["H", 0.6667, 0.1667, 0.3073], ["H", 0.8333, 0.5, 0.3073], ["H", 0.0, 0.8333, 0.3073], ["H", 0.0, 0.3333, 0.3073], ["Si", 0.9977, 0.498, 0.0093], ["Si", 0.164, 0.8351, 0.9996], ["Si", 0.0039, 0.0058, 0.9991], ["Si", 0.163, 0.3315, 0.9992], ["Si", 0.3287, 0.6608, 1.0], ["Si", 0.3347, 0.1728, 0.9979], ["Si", 0.4978, 0.5016, 0.9991], ["Si", 0.6735, 0.8328, 0.0004], ["Si", 0.498, 0.0029, 0.9983], ["Si", 0.667, 0.3356, 0.9981], ["Si", 0.8356, 0.6715, 0.999], ["Si", 0.8279, 0.1628, 0.0006], ["C", 0.1655, 0.6676, 0.0129], ["C", 0.3321, 0.0017, 0.0113], ["C", 0.1682, 0.1696, 0.012], ["C", 0.3298, 0.4974, 0.0123], ["C", 0.4998, 0.8331, 0.0104], ["C", 0.5018, 0.336, 0.0113], ["C", 0.6671, 0.6645, 0.0125], ["C", 0.8356, 0.0016, 0.0129], ["C", 0.6638, 0.1679, 0.0118], ["C", 0.8322, 0.5021, 0.0121], ["C", 0.9999, 0.8364, 0.012], ["C", 0.997, 0.3306, 0.0131], ["Si", 0.1674, 0.6677, 0.0505], ["Si", 0.3331, 0.0011, 0.0487], ["Si", 0.1676, 0.1672, 0.049], ["Si", 0.3332, 0.499, 0.0492], ["Si", 0.5004, 0.8334, 0.0486], ["Si", 0.4999, 0.3332, 0.0486], ["Si", 0.6669, 0.6663, 0.0492], ["Si", 0.8337, 0.9998, 0.0495], ["Si", 0.6648, 0.1662, 0.049], ["Si", 0.8316, 0.5003, 0.0502], ["Si", 0.9998, 0.8348, 0.0491], ["Si", 0.9997, 0.3318, 0.0505], ["C", 0.1667, 0.5, 0.0618], ["C", 0.3333, 0.8333, 0.0618], ["C", 0.1667, 1.0, 0.0618], ["C", 0.3333, 0.3333, 0.0618], ["C", 0.5, 0.6667, 0.0618], ["C", 0.5, 0.1667, 0.0618], ["C", 0.6667, 0.5, 0.0618], ["C", 0.8333, 0.8333, 0.0618], ["C", 0.6667, 1.0, 0.0618], ["C", 0.8333, 0.3333, 0.0618], ["C", 0.0, 0.6667, 0.0618], ["C", 0.0, 0.1667, 0.0618], ["Si", 0.1667, 0.5, 0.099], ["Si", 0.3333, 0.8333, 0.099], ["Si", 0.1667, 1.0, 0.099], ["Si", 0.3333, 0.3333, 0.099], ["Si", 0.5, 0.6667, 0.099], ["Si", 0.5, 0.1667, 0.099], ["Si", 0.6667, 0.5, 0.099], ["Si", 0.8333, 0.8333, 0.099], ["Si", 0.6667, 1.0, 0.099], ["Si", 0.8333, 0.3333, 0.099], ["Si", 0.0, 0.6667, 0.099], ["Si", 0.0, 0.1667, 0.099], ["C", 0.1667, 0.6667, 0.1114], ["C", 0.3333, 0.0, 0.1114], ["C", 0.1667, 0.1667, 0.1114], ["C", 0.3333, 0.5, 0.1114], ["C", 0.5, 0.8333, 0.1114], ["C", 0.5, 0.3333, 0.1114], ["C", 0.6667, 0.6667, 0.1114], ["C", 0.8333, 0.0, 0.1114], ["C", 0.6667, 0.1667, 0.1114], ["C", 0.8333, 0.5, 0.1114], ["C", 0.0, 0.8333, 0.1114], ["C", 0.0, 0.3333, 0.1114], ["Si", 0.1667, 0.6667, 0.1485], ["Si", 0.3333, 0.0, 0.1485], ["Si", 0.1667, 0.1667, 0.1485], ["Si", 0.3333, 0.5, 0.1485], ["Si", 0.5, 0.8333, 0.1485], ["Si", 0.5, 0.3333, 0.1485], ["Si", 0.6667, 0.6667, 0.1485], ["Si", 0.8333, 0.0, 0.1485], ["Si", 0.6667, 0.1667, 0.1485], ["Si", 0.8333, 0.5, 0.1485], ["Si", 0.0, 0.8333, 0.1485], ["Si", 0.0, 0.3333, 0.1485], ["C", 1.0, 0.5, 0.1608], ["C", 0.1667, 0.8333, 0.1608], ["C", 0.0, 0.0, 0.1608], ["C", 0.1667, 0.3333, 0.1608], ["C", 0.3333, 0.6667, 0.1608], ["C", 0.3333, 0.1667, 0.1608], ["C", 0.5, 0.5, 0.1608], ["C", 0.6667, 0.8333, 0.1608], ["C", 0.5, 1.0, 0.1608], ["C", 0.6667, 0.3333, 0.1608], ["C", 0.8333, 0.6667, 0.1608], ["C", 0.8333, 0.1667, 0.1608], ["Si", 1.0, 0.5, 0.198], ["Si", 0.1667, 0.8333, 0.198], ["Si", 0.0, 0.0, 0.198], ["Si", 0.1667, 0.3333, 0.198], ["Si", 0.3333, 0.6667, 0.198], ["Si", 0.3333, 0.1667, 0.198], ["Si", 0.5, 0.5, 0.198], ["Si", 0.6667, 0.8333, 0.198], ["Si", 0.5, 1.0, 0.198], ["Si", 0.6667, 0.3333, 0.198], ["Si", 0.8333, 0.6667, 0.198], ["Si", 0.8333, 0.1667, 0.198], ["C", 0.1667, 0.6667, 0.2104], ["C", 0.3333, 0.0, 0.2104], ["C", 0.1667, 0.1667, 0.2104], ["C", 0.3333, 0.5, 0.2104], ["C", 0.5, 0.8333, 0.2104], ["C", 0.5, 0.3333, 0.2104], ["C", 0.6667, 0.6667, 0.2104], ["C", 0.8333, 0.0, 0.2104], ["C", 0.6667, 0.1667, 0.2104], ["C", 0.8333, 0.5, 0.2104], ["C", 0.0, 0.8333, 0.2104], ["C", 0.0, 0.3333, 0.2104], ["H", 0.1667, 0.6667, 0.2314], ["H", 0.3333, 0.0, 0.2314], ["H", 0.1667, 0.1667, 0.2314], ["H", 0.3333, 0.5, 0.2314], ["H", 0.5, 0.8333, 0.2314], ["H", 0.5, 0.3333, 0.2314], ["H", 0.6667, 0.6667, 0.2314], ["H", 0.8333, 0.0, 0.2314], ["H", 0.6667, 0.1667, 0.2314], ["H", 0.8333, 0.5, 0.2314], ["H", 0.0, 0.8333, 0.2314], ["H", 0.0, 0.3333, 0.2314], ["O", 0.1654, 0.2949, 0.5699], ["O", 0.7132, 0.5527, 0.6315], ["O", 0.4492, 0.0334, 0.7697], ["O", 0.3476, 0.6719, 0.5731], ["O", 0.7042, 0.2463, 0.8376], ["O", 0.2809, 0.4299, 0.7483], ["Sr", 0.4615, 0.3103, 0.6024], ["Sr", 0.5289, 0.601, 0.7691], ["O", 0.7832, 0.7506, 0.7459], ["O", 0.9595, 0.9425, 0.8243], ["O", 0.3909, 0.7052, 0.7961], ["O", 0.8456, 0.6746, 0.9668], ["Sr", 0.304, 0.4731, 0.9366], ["O", 0.8783, 0.9363, 0.6666], ["O", 0.303, 0.6454, 0.9683], ["O", 0.2974, 0.4272, 0.6382], ["O", 0.5621, 0.0626, 0.8948], ["Sr", 0.0633, 0.5854, 0.9488], ["O", 0.8281, 0.9731, 0.9209], ["Sr", 0.349, 0.2627, 0.7241], ["Sr", 0.3174, 0.6608, 0.6493], ["Sr", 0.8231, 0.1041, 0.8821], ["O", 0.4953, 0.4924, 0.572], ["Mg", 0.5023, 0.8749, 0.7738], ["Sr", 0.8569, 0.5387, 0.5938], ["Sr", 0.1836, 0.9388, 0.7602], ["O", 0.4974, 0.0097, 0.9658], ["Sr", 0.4834, 0.0, 0.7223], ["O", 0.6852, 0.8758, 0.5706], ["O", 0.23, 0.6539, 0.9141], ["Mg", 0.7163, 0.7904, 0.9002], ["O", 0.338, 0.1809, 0.9662], ["O", 0.876, 0.6633, 0.6867], ["Sr", 0.7086, 0.0109, 0.6729], ["O", 0.0958, 0.7369, 0.7868], ["O", 0.5385, 0.2308, 0.6991], ["O", 0.6724, 0.666, 0.8133], ["O", 0.9643, 0.3431, 0.7901], ["O", 0.8684, 0.17, 0.5715], ["Sr", 0.0758, 0.4813, 0.8809], ["Sr", 0.7208, 0.5058, 0.7214], ["Mg", 0.8921, 0.2827, 0.8252], ["O", 0.8819, 0.2526, 0.6634], ["O", 0.6882, 0.3551, 0.9662], ["Sr", 0.2722, 0.8177, 0.8213], ["Sr", 0.0026, 0.2919, 0.7075], ["Mg", 0.7614, 0.882, 0.8128], ["O", 0.9605, 0.3043, 0.9173], ["O", 0.1356, 0.3239, 0.9676], ["O", 0.6644, 0.3244, 0.574], ["O", 0.8312, 0.6979, 0.9034], ["Sr", 0.0569, 0.1744, 0.6462], ["Sr", 0.4322, 0.7877, 0.8847], ["O", 0.8274, 0.7067, 0.5715], ["Sr", 0.1829, 0.4705, 0.596], ["Sr", 0.0585, 0.0316, 0.5819], ["O", 0.8291, 0.1625, 0.9691], ["Sr", 0.3231, 0.0776, 0.6651], ["O", 0.1944, 0.2103, 0.6866], ["Sr", 0.2988, 0.9195, 0.6024], ["O", 0.3241, 0.3175, 0.8113], ["O", 0.3615, 0.0644, 0.842], ["O", 0.5229, 0.6519, 0.9122], ["Sr", 0.7081, 0.3443, 0.66], ["O", 0.7107, 0.9576, 0.7825], ["Mg", 0.8155, 0.9555, 0.7505], ["Sr", 0.8319, 0.7351, 0.8534], ["Sr", 0.6006, 0.6918, 0.5992], ["O", 0.9461, 0.466, 0.7312], ["Sr", 0.6586, 0.6684, 0.667], ["O", 0.312, 0.1393, 0.5711], ["O", 0.5211, 0.1526, 0.6342], ["O", 0.6911, 0.8457, 0.8641], ["Sr", 0.9632, 0.7842, 0.642], ["O", 0.0156, 0.2672, 0.8517], ["Mg", 0.3675, 0.5819, 0.7197], ["O", 0.1521, 0.7343, 0.6398], ["O", 0.4831, 0.5061, 0.701], ["Sr", 0.1655, 0.1399, 0.8426], ["O", 0.6412, 0.4113, 0.7668], ["O", 0.5657, 0.8074, 0.6442], ["Sr", 0.6587, 0.5228, 0.9373], ["O", 0.6947, 0.8294, 0.969], ["Sr", 0.5073, 0.2429, 0.804], ["Sr", 0.6728, 0.0963, 0.5978], ["Sr", 0.7002, 0.1925, 0.9368], ["O", 0.4329, 0.7605, 0.7396], ["O", 0.148, 0.0295, 0.6262], ["Sr", 0.8415, 0.6423, 0.7833], ["O", 0.1293, 0.831, 0.5703], ["Sr", 0.0892, 0.6567, 0.6974], ["O", 0.0087, 0.0141, 0.9669], ["O", 0.2667, 0.6489, 0.8524], ["Sr", 0.1226, 0.2472, 0.781], ["O", 0.2297, 0.5317, 0.691], ["O", 0.2214, 0.9204, 0.7119], ["Sr", 0.9811, 0.917, 0.7068], ["O", 0.4898, 0.5098, 0.9674], ["O", 0.0451, 0.0619, 0.7485], ["O", 0.1578, 0.8183, 0.9679], ["O", 0.7669, 0.0727, 0.7244], ["Mg", 0.5411, 0.1324, 0.8607], ["Sr", 0.4134, 0.5669, 0.8301], ["Sr", 0.767, 0.2541, 0.7595], ["O", 0.4824, 0.9926, 0.5708], ["Mg", 0.3144, 0.4129, 0.6759], ["O", 0.0155, 0.4949, 0.5711], ["Sr", 0.2975, 0.9985, 0.94], ["Mg", 0.9707, 0.1612, 0.9461], ["Sr", 0.1535, 0.5672, 0.7671], ["Sr", 0.511, 0.8149, 0.9454], ["Mg", 0.8613, 0.8519, 0.9481]]}, "definitions": "The barrier for holes is the channel's valence edge less the insulator's, and that for electrons is the insulator's conduction edge less the channel's. By our own rule, the glass's valence edge passes over one filled level for every 20 anions, which in oxides usually puts it 0.2 to 0.7 eV under the highest, and with nitrogen can put it further. Its conduction edge passes over up to as many empty levels that are spread over fewer than ten atoms.", "run_times": ["r²SCAN and HSE06 on the channel's crystal (8 atoms): 8 s on 16 vCPUs (Intel Xeon).", "melt, quench and vibrations of the glass with PET-MAD, 6 runs (110 atoms): 1,701 to 2,383 s each on 4 vCPUs (AMD EPYC).", "r²SCAN relaxation of the glass in the DFT code, 6 runs (110 atoms): 141 to 866 s each on 16 vCPUs (AMD EPYC, Intel Xeon).", "levels of the glass in the DFT code, once with HSE06 and twice with dielectric-dependent PBE0, 6 runs (110 atoms): 374 to 1,524 s each on 16 vCPUs (AMD EPYC, Intel Xeon).", "melt and quench of the insulator on the channel with PET-MAD, 10 runs (280 atoms): 1,104 to 1,965 s each on 16 vCPUs (AMD EPYC).", "r²SCAN relaxation of the stack in the DFT code, 10 runs (376 atoms): 377 to 716 s each on 16 vCPUs (Intel Xeon)."]}